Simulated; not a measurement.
{"material": "amorphous Al₀.₉P₀.₁O₁.₆ on GaN", "family": "amorphous insulators on GaN and silicon carbide", "design": {"channel": "GaN", "host": "Al", "guest": "P", "share": 0.1, "nitrogen": 0}, "what": "one periodic stack of amorphous Al₀.₉P₀.₁O₁.₆ and GaN(0001), with two interfaces", "formula": "Al45Ga120H18N120O89P5", "method": "Quenched from the melt with the learned potential PET-MAD, and partly relaxed in r²SCAN with the channel's inner planes held. The barriers use this stack's line-up, HSE06 edges for the channel, and dielectric-dependent PBE0 edges for the vibrating glass. The channel is two mirrored halves, whose backs are capped with hydrogen and face each other across a gap.", "check_against_measurements": {"summary": "Barriers for holes were compared with 18 photoemission values from three groups, mostly of simple oxides on GaN. A change of insulator within one group's values was 0.63 eV off, against 1.03 eV for predicting no change, but among the metal oxides alone it was hardly better than predicting no change. Barriers for electrons failed the same check (1.6 eV off, no better than no change), and oxynitrides, the interface's own dipole and the other properties are unchecked.", "properties": {"barrier for holes": {"bar": "missed, with an error in a change of 0.63 eV, where 0.5 was allowed and predicting no change gives 1.03", "least_change_taken_as_resolved": "0.65 eV"}}, "failed": {"barrier for electrons": "an error in a change of 1.63 eV, against a bar of 0.50 and 1.60 for predicting no change"}}, "known_limit": "Against 12 measured cases on GaN and SiC, ten of this method's conduction edges were within about 0.8 eV, as often high as low. MgO's was about 3 eV too low, and that of an oxide of Al and Ti 1.5 eV too high. So a change in the barrier for electrons between insulators was no better than predicting none.", "caveats": ["By our own rule, a cell is partly crystallised if its cations' strongest Bragg peak is over half a perfect crystal's. Glassy ones have 0.15 to 0.4 of it, and some lie between.", "The hybrid's gaps of these glasses can miss those of real films by about 2 eV either way. Silica's is 9.9 eV against a measured 8.9 (Afanas'ev and Stesmans, 2000), and MgO's barriers on GaN are 2.3 eV for holes and 0.1 for electrons, against a measured 1.2 and 2.8 (Supardan and colleagues, 2019)."], "against_photoemission": "This very pair wasn't compared. In the check's Al₂O₃ on GaN, the insulator's conduction edge over the channel's valence edge is 0.13 eV above the median of 3 series of measurements (whose values span 0.8 eV), and the barrier for holes is within 0.1 eV of the median of 2 series of measurements (whose values span 0.8 eV). This design may miss by another amount.", "quench_ps": 14.1, "partly_crystallised": false, "strongest_bragg_peak_of_the_cations": 0.219, "barriers_ev": {"electrons": 2.314, "holes": 2.113}, "r2scan_gap_at_one_k_point_ev": 2.068, "largest_force_left_ev_angstrom": 0.064, "structure_from_learned_potential": {"lattice_angstrom": [[9.567, 5.524, 0.0], [-9.567, 5.524, 0.0], [0.0, 0.0, 46.705]], "sites_fractional": [["Ga", 0.0034, 0.5013, 0.5995], ["Ga", 0.1665, 0.8337, 0.6005], ["Ga", 0.0006, 0.0034, 0.6034], ["Ga", 0.1693, 0.3359, 0.6014], ["Ga", 0.3335, 0.6738, 0.5969], ["Ga", 0.3497, 0.1613, 0.6008], ["Ga", 0.4936, 0.5074, 0.6035], ["Ga", 0.6765, 0.8388, 0.6006], ["Ga", 0.5029, 0.0058, 0.6044], ["Ga", 0.6681, 0.337, 0.5997], ["Ga", 0.8306, 0.6681, 0.595], ["Ga", 0.838, 0.1696, 0.5987], ["N", 0.1627, 0.6691, 0.5853], ["N", 0.3325, 0.9915, 0.5857], ["N", 0.176, 0.1663, 0.5899], ["N", 0.3298, 0.5019, 0.5862], ["N", 0.5084, 0.8399, 0.5872], ["N", 0.5009, 0.3408, 0.5884], ["N", 0.6626, 0.6639, 0.5866], ["N", 0.8418, 0.0073, 0.5853], ["N", 0.6688, 0.1698, 0.5879], ["N", 0.8377, 0.5042, 0.5859], ["N", 0.9994, 0.8375, 0.5884], ["N", 0.0038, 0.3362, 0.5861], ["Ga", 0.1658, 0.667, 0.5443], ["Ga", 0.3338, 0.9986, 0.5448], ["Ga", 0.1679, 0.1665, 0.5465], ["Ga", 0.3327, 0.4995, 0.545], ["Ga", 0.502, 0.8356, 0.5455], ["Ga", 0.4997, 0.335, 0.5458], ["Ga", 0.6641, 0.6659, 0.5447], ["Ga", 0.8348, 0.0008, 0.5446], ["Ga", 0.6662, 0.1659, 0.5456], ["Ga", 0.8342, 0.4996, 0.5442], ["Ga", 0.0015, 0.8358, 0.5451], ["Ga", 0.0009, 0.3336, 0.5448], ["N", 0.0, 0.5, 0.5314], ["N", 0.1667, 0.8333, 0.5314], ["N", 0.0, 0.0, 0.5314], ["N", 0.1667, 0.3333, 0.5314], ["N", 0.3333, 0.6667, 0.5314], ["N", 0.3333, 0.1667, 0.5314], ["N", 0.5, 0.5, 0.5314], ["N", 0.6667, 0.8333, 0.5314], ["N", 0.5, 0.0, 0.5314], ["N", 0.6667, 0.3333, 0.5314], ["N", 0.8333, 0.6667, 0.5314], ["N", 0.8333, 0.1667, 0.5314], ["Ga", 0.0, 0.5, 0.4895], ["Ga", 0.1667, 0.8333, 0.4895], ["Ga", 0.0, 0.0, 0.4895], ["Ga", 0.1667, 0.3333, 0.4895], ["Ga", 0.3333, 0.6667, 0.4895], ["Ga", 0.3333, 0.1667, 0.4895], ["Ga", 0.5, 0.5, 0.4895], ["Ga", 0.6667, 0.8333, 0.4895], ["Ga", 0.5, 0.0, 0.4895], ["Ga", 0.6667, 0.3333, 0.4895], ["Ga", 0.8333, 0.6667, 0.4895], ["Ga", 0.8333, 0.1667, 0.4895], ["N", 0.1667, 0.6667, 0.4758], ["N", 0.3333, 1.0, 0.4758], ["N", 0.1667, 0.1667, 0.4758], ["N", 0.3333, 0.5, 0.4758], ["N", 0.5, 0.8333, 0.4758], ["N", 0.5, 0.3333, 0.4758], ["N", 0.6667, 0.6667, 0.4758], ["N", 0.8333, 1.0, 0.4758], ["N", 0.6667, 0.1667, 0.4758], ["N", 0.8333, 0.5, 0.4758], ["N", 0.0, 0.8333, 0.4758], ["N", 1.0, 0.3333, 0.4758], ["Ga", 0.1667, 0.6667, 0.4339], ["Ga", 0.3333, 1.0, 0.4339], ["Ga", 0.1667, 0.1667, 0.4339], ["Ga", 0.3333, 0.5, 0.4339], ["Ga", 0.5, 0.8333, 0.4339], ["Ga", 0.5, 0.3333, 0.4339], ["Ga", 0.6667, 0.6667, 0.4339], ["Ga", 0.8333, 1.0, 0.4339], ["Ga", 0.6667, 0.1667, 0.4339], ["Ga", 0.8333, 0.5, 0.4339], ["Ga", 0.0, 0.8333, 0.4339], ["Ga", 1.0, 0.3333, 0.4339], ["N", 0.0, 0.5, 0.4202], ["N", 0.1667, 0.8333, 0.4202], ["N", 0.0, 0.0, 0.4202], ["N", 0.1667, 0.3333, 0.4202], ["N", 0.3333, 0.6667, 0.4202], ["N", 0.3333, 0.1667, 0.4202], ["N", 0.5, 0.5, 0.4202], ["N", 0.6667, 0.8333, 0.4202], ["N", 0.5, 0.0, 0.4202], ["N", 0.6667, 0.3333, 0.4202], ["N", 0.8333, 0.6667, 0.4202], ["N", 0.8333, 0.1667, 0.4202], ["Ga", 0.0, 0.5, 0.3783], ["Ga", 0.1667, 0.8333, 0.3783], ["Ga", 0.0, 0.0, 0.3783], ["Ga", 0.1667, 0.3333, 0.3783], ["Ga", 0.3333, 0.6667, 0.3783], ["Ga", 0.3333, 0.1667, 0.3783], ["Ga", 0.5, 0.5, 0.3783], ["Ga", 0.6667, 0.8333, 0.3783], ["Ga", 0.5, 0.0, 0.3783], ["Ga", 0.6667, 0.3333, 0.3783], ["Ga", 0.8333, 0.6667, 0.3783], ["Ga", 0.8333, 0.1667, 0.3783], ["N", 0.1667, 0.6667, 0.3646], ["N", 0.3333, 1.0, 0.3646], ["N", 0.1667, 0.1667, 0.3646], ["N", 0.3333, 0.5, 0.3646], ["N", 0.5, 0.8333, 0.3646], ["N", 0.5, 0.3333, 0.3646], ["N", 0.6667, 0.6667, 0.3646], ["N", 0.8333, 1.0, 0.3646], ["N", 0.6667, 0.1667, 0.3646], ["N", 0.8333, 0.5, 0.3646], ["N", 0.0, 0.8333, 0.3646], ["N", 1.0, 0.3333, 0.3646], ["H", 0.3333, 1.0, 0.3428], ["H", 0.1667, 0.1667, 0.3428], ["H", 0.3333, 0.5, 0.3428], ["H", 0.5, 0.8333, 0.3428], ["H", 0.6667, 0.6667, 0.3428], ["H", 0.6667, 0.1667, 0.3428], ["H", 0.8333, 0.5, 0.3428], ["H", 0.0, 0.8333, 0.3428], ["H", 1.0, 0.3333, 0.3428], ["Ga", 0.9904, 0.4938, 0.0012], ["Ga", 0.1593, 0.8236, 0.999], ["Ga", 0.0028, 0.9961, 0.9968], ["Ga", 0.1633, 0.3345, 0.0002], ["Ga", 0.3303, 0.6643, 0.0003], ["Ga", 0.3332, 0.159, 0.997], ["Ga", 0.4912, 0.4975, 0.0007], ["Ga", 0.6687, 0.8328, 0.0022], ["Ga", 0.5014, 0.9924, 0.001], ["Ga", 0.6558, 0.3215, 0.0016], ["Ga", 0.8239, 0.6562, 0.0018], ["Ga", 0.8285, 0.1589, 0.0008], ["N", 0.1599, 0.6589, 0.0137], ["N", 0.3316, 0.9927, 0.0131], ["N", 0.168, 0.1655, 0.0113], ["N", 0.3269, 0.4973, 0.0149], ["N", 0.4995, 0.8278, 0.0147], ["N", 0.4918, 0.3289, 0.013], ["N", 0.6607, 0.6626, 0.0148], ["N", 0.8385, 0.9983, 0.0137], ["N", 0.6642, 0.1603, 0.0149], ["N", 0.8241, 0.4911, 0.0151], ["N", 0.9924, 0.8267, 0.0131], ["N", 0.9936, 0.3273, 0.014], ["Ga", 0.166, 0.6661, 0.0554], ["Ga", 0.333, 0.9993, 0.0549], ["Ga", 0.1672, 0.1664, 0.0542], ["Ga", 0.3325, 0.4998, 0.0559], ["Ga", 0.4998, 0.8326, 0.0561], ["Ga", 0.4981, 0.3325, 0.0552], ["Ga", 0.6659, 0.666, 0.0561], ["Ga", 0.8353, 0.0002, 0.0555], ["Ga", 0.6667, 0.1659, 0.0562], ["Ga", 0.8324, 0.499, 0.0563], ["Ga", 0.9993, 0.8331, 0.055], ["Ga", 0.9995, 0.3326, 0.0556], ["N", 0.0, 0.5, 0.0693], ["N", 0.1667, 0.8333, 0.0693], ["N", 0.0, 0.0, 0.0693], ["N", 0.1667, 0.3333, 0.0693], ["N", 0.3333, 0.6667, 0.0693], ["N", 0.3333, 0.1667, 0.0693], ["N", 0.5, 0.5, 0.0693], ["N", 0.6667, 0.8333, 0.0693], ["N", 0.5, 0.0, 0.0693], ["N", 0.6667, 0.3333, 0.0693], ["N", 0.8333, 0.6667, 0.0693], ["N", 0.8333, 0.1667, 0.0693], ["Ga", 0.0, 0.5, 0.1112], ["Ga", 0.1667, 0.8333, 0.1112], ["Ga", 0.0, 0.0, 0.1112], ["Ga", 0.1667, 0.3333, 0.1112], ["Ga", 0.3333, 0.6667, 0.1112], ["Ga", 0.3333, 0.1667, 0.1112], ["Ga", 0.5, 0.5, 0.1112], ["Ga", 0.6667, 0.8333, 0.1112], ["Ga", 0.5, 0.0, 0.1112], ["Ga", 0.6667, 0.3333, 0.1112], ["Ga", 0.8333, 0.6667, 0.1112], ["Ga", 0.8333, 0.1667, 0.1112], ["N", 0.1667, 0.6667, 0.1249], ["N", 0.3333, 1.0, 0.1249], ["N", 0.1667, 0.1667, 0.1249], ["N", 0.3333, 0.5, 0.1249], ["N", 0.5, 0.8333, 0.1249], ["N", 0.5, 0.3333, 0.1249], ["N", 0.6667, 0.6667, 0.1249], ["N", 0.8333, 1.0, 0.1249], ["N", 0.6667, 0.1667, 0.1249], ["N", 0.8333, 0.5, 0.1249], ["N", 0.0, 0.8333, 0.1249], ["N", 1.0, 0.3333, 0.1249], ["Ga", 0.1667, 0.6667, 0.1668], ["Ga", 0.3333, 1.0, 0.1668], ["Ga", 0.1667, 0.1667, 0.1668], ["Ga", 0.3333, 0.5, 0.1668], ["Ga", 0.5, 0.8333, 0.1668], ["Ga", 0.5, 0.3333, 0.1668], ["Ga", 0.6667, 0.6667, 0.1668], ["Ga", 0.8333, 1.0, 0.1668], ["Ga", 0.6667, 0.1667, 0.1668], ["Ga", 0.8333, 0.5, 0.1668], ["Ga", 0.0, 0.8333, 0.1668], ["Ga", 1.0, 0.3333, 0.1668], ["N", 0.0, 0.5, 0.1805], ["N", 0.1667, 0.8333, 0.1805], ["N", 0.0, 0.0, 0.1805], ["N", 0.1667, 0.3333, 0.1805], ["N", 0.3333, 0.6667, 0.1805], ["N", 0.3333, 0.1667, 0.1805], ["N", 0.5, 0.5, 0.1805], ["N", 0.6667, 0.8333, 0.1805], ["N", 0.5, 0.0, 0.1805], ["N", 0.6667, 0.3333, 0.1805], ["N", 0.8333, 0.6667, 0.1805], ["N", 0.8333, 0.1667, 0.1805], ["Ga", 0.0, 0.5, 0.2224], ["Ga", 0.1667, 0.8333, 0.2224], ["Ga", 0.0, 0.0, 0.2224], ["Ga", 0.1667, 0.3333, 0.2224], ["Ga", 0.3333, 0.6667, 0.2224], ["Ga", 0.3333, 0.1667, 0.2224], ["Ga", 0.5, 0.5, 0.2224], ["Ga", 0.6667, 0.8333, 0.2224], ["Ga", 0.5, 0.0, 0.2224], ["Ga", 0.6667, 0.3333, 0.2224], ["Ga", 0.8333, 0.6667, 0.2224], ["Ga", 0.8333, 0.1667, 0.2224], ["N", 0.1667, 0.6667, 0.2361], ["N", 0.3333, 1.0, 0.2361], ["N", 0.1667, 0.1667, 0.2361], ["N", 0.3333, 0.5, 0.2361], ["N", 0.5, 0.8333, 0.2361], ["N", 0.5, 0.3333, 0.2361], ["N", 0.6667, 0.6667, 0.2361], ["N", 0.8333, 1.0, 0.2361], ["N", 0.6667, 0.1667, 0.2361], ["N", 0.8333, 0.5, 0.2361], ["N", 0.0, 0.8333, 0.2361], ["N", 1.0, 0.3333, 0.2361], ["H", 0.3333, 1.0, 0.258], ["H", 0.1667, 0.1667, 0.258], ["H", 0.3333, 0.5, 0.258], ["H", 0.5, 0.8333, 0.258], ["H", 0.6667, 0.6667, 0.258], ["H", 0.6667, 0.1667, 0.258], ["H", 0.8333, 0.5, 0.258], ["H", 0.0, 0.8333, 0.258], ["H", 1.0, 0.3333, 0.258], ["O", 0.3385, 0.6776, 0.9613], ["O", 0.7518, 0.4654, 0.9113], ["Al", 0.1319, 0.0699, 0.7756], ["Al", 0.8573, 0.0081, 0.6528], ["O", 0.4282, 0.4615, 0.7806], ["Al", 0.0293, 0.6519, 0.8446], ["Al", 0.284, 0.8922, 0.8077], ["O", 0.4815, 0.3668, 0.7285], ["O", 0.4536, 0.9822, 0.8277], ["Al", 0.8229, 0.2083, 0.8386], ["Al", 0.1158, 0.2645, 0.7219], ["Al", 0.5402, 0.1688, 0.8315], ["O", 0.6615, 0.8142, 0.8663], ["Al", 0.1565, 0.6574, 0.6559], ["O", 0.5996, 0.6363, 0.9141], ["Al", 0.3896, 0.6257, 0.6576], ["Al", 0.248, 0.1368, 0.8275], ["O", 0.5817, 0.9676, 0.6398], ["O", 0.6335, 0.2917, 0.9619], ["O", 0.9354, 0.4321, 0.7743], ["O", 0.3245, 0.6372, 0.9113], ["O", 0.1561, 0.3362, 0.641], ["O", 0.0233, 0.7759, 0.8682], ["O", 0.0257, 0.4963, 0.6393], ["O", 0.0922, 0.7126, 0.6866], ["O", 0.7469, 0.5837, 0.965], ["Al", 0.7046, 0.3035, 0.8915], ["P", 0.739, 0.392, 0.6681], ["O", 0.4555, 0.5585, 0.8691], ["O", 0.4032, 0.6784, 0.767], ["Al", 0.7476, 0.6251, 0.9024], ["Al", 0.7026, 0.9871, 0.9403], ["O", 0.3004, 0.0414, 0.6832], ["O", 0.2118, 0.0002, 0.7991], ["O", 0.1219, 0.1608, 0.8067], ["O", 0.3146, 0.7002, 0.6349], ["O", 0.3498, 0.9441, 0.925], ["Al", 0.0046, 0.3752, 0.8792], ["Al", 0.0452, 0.3629, 0.7831], ["O", 0.7024, 0.8411, 0.9624], ["O", 0.4307, 0.2252, 0.8151], ["O", 0.0248, 0.4926, 0.7174], ["O", 0.0224, 0.2476, 0.6878], ["O", 0.1524, 0.8193, 0.6402], ["O", 0.961, 0.2725, 0.8139], ["O", 0.736, 0.6186, 0.8658], ["Al", 0.3829, 0.5818, 0.7976], ["O", 0.2996, 0.3832, 0.9151], ["O", 0.7074, 0.2427, 0.8154], ["O", 0.2342, 0.5677, 0.6782], ["O", 0.0453, 0.0038, 0.9579], ["O", 0.5916, 0.2918, 0.6814], ["Al", 0.5048, 0.1159, 0.9422], ["O", 0.2875, 0.7328, 0.7287], ["O", 0.8403, 0.1507, 0.9604], ["O", 0.1818, 0.4381, 0.8649], ["O", 0.0704, 0.5707, 0.8723], ["Al", 0.313, 0.1411, 0.7191], ["Al", 0.516, 0.7194, 0.8939], ["O", 0.1517, 0.3857, 0.9621], ["O", 0.6035, 0.5148, 0.8234], ["O", 0.2202, 0.2115, 0.6981], ["O", 0.9612, 0.195, 0.8619], ["O", 0.792, 0.4512, 0.7289], ["O", 0.0367, 0.0458, 0.6468], ["O", 0.7047, 0.0335, 0.8486], ["Al", 0.9763, 0.3239, 0.949], ["O", 0.6468, 0.382, 0.7767], ["O", 0.863, 0.5279, 0.826], ["O", 0.538, 0.0203, 0.6881], ["O", 0.8252, 0.3207, 0.674], ["P", 0.0346, 0.8863, 0.7307], ["Al", 0.9791, 0.3292, 0.658], ["Al", 0.8248, 0.0015, 0.8731], ["Al", 0.2048, 0.5645, 0.7145], ["O", 0.4519, 0.1237, 0.6313], ["O", 0.5329, 0.9057, 0.7416], ["Al", 0.9353, 0.5928, 0.7095], ["P", 0.3901, 0.7964, 0.7535], ["Al", 0.7066, 0.4743, 0.8462], ["O", 0.713, 0.4006, 0.6363], ["O", 0.9664, 0.7297, 0.7352], ["O", 0.5443, 0.9934, 0.9617], ["O", 0.856, 0.7599, 0.9242], ["Al", 0.5374, 0.8732, 0.8425], ["O", 0.3416, 0.8665, 0.7746], ["O", 0.9591, 0.9578, 0.8655], ["O", 0.2055, 0.4518, 0.803], ["O", 0.2108, 0.0177, 0.8568], ["O", 0.1392, 0.8113, 0.961], ["O", 0.5978, 0.3015, 0.8609], ["O", 0.1056, 0.9681, 0.9068], ["Al", 0.6004, 0.649, 0.8465], ["O", 0.405, 0.7717, 0.8669], ["O", 0.4769, 0.539, 0.9627], ["Al", 0.3648, 0.3965, 0.7463], ["Al", 0.1355, 0.2085, 0.6662], ["O", 0.4695, 0.1429, 0.7316], ["Al", 0.3124, 0.3963, 0.8789], ["O", 0.9713, 0.3465, 0.9141], ["Al", 0.7749, 0.4506, 0.9491], ["O", 0.5048, 0.7772, 0.678], ["O", 0.7755, 0.8555, 0.6332], ["Al", 0.3925, 0.8132, 0.9348], ["O", 0.622, 0.164, 0.9134], ["Al", 0.3148, 0.5059, 0.9411], ["Al", 0.249, 0.6217, 0.876], ["O", 0.8368, 0.004, 0.9125], ["Al", 0.1363, 0.8849, 0.675], ["O", 0.0063, 0.2776, 0.7488], ["Al", 0.5721, 0.0649, 0.727], ["O", 0.4693, 0.5478, 0.6401], ["O", 0.3504, 0.1207, 0.9581], ["O", 0.2251, 0.2132, 0.7503], ["O", 0.834, 0.3282, 0.8662], ["O", 0.1688, 0.7343, 0.8223], ["Al", 0.4684, 0.1222, 0.6684], ["O", 0.7209, 0.2072, 0.7385], ["O", 0.2578, 0.4472, 0.7279], ["Al", 0.7977, 0.4042, 0.796], ["O", 0.1948, 0.9698, 0.7362], ["P", 0.0761, 0.9294, 0.8736], ["P", 0.5918, 0.931, 0.6709], ["Al", 0.6171, 0.3293, 0.7377], ["Al", 0.5179, 0.3892, 0.7974], ["Al", 0.1139, 0.286, 0.8331], ["O", 0.983, 0.9547, 0.753], ["O", 0.558, 0.8628, 0.9184], ["O", 0.8776, 0.1678, 0.6374], ["Al", 0.2099, 0.9629, 0.941], ["O", 0.2602, 0.2764, 0.8498], ["O", 0.9254, 0.4466, 0.963], ["O", 0.0168, 0.9112, 0.6984], ["O", 0.5137, 0.7134, 0.8204], ["Al", 0.8877, 0.3567, 0.7381], ["Al", 0.6509, 0.667, 0.95], ["O", 0.8147, 0.5423, 0.6788], ["O", 0.7414, 0.9854, 0.6811], ["Al", 0.943, 0.9377, 0.9272]]}, "structure_after_r2scan": {"lattice_angstrom": [[9.567, 5.524, 0.0], [-9.567, 5.524, 0.0], [0.0, 0.0, 46.705]], "sites_fractional": [["Ga", 0.0077, 0.505, 0.5995], ["Ga", 0.1698, 0.8376, 0.6002], ["Ga", 0.9942, 0.9972, 0.6033], ["Ga", 0.1718, 0.3366, 0.6019], ["Ga", 0.3369, 0.6771, 0.5974], ["Ga", 0.3513, 0.1635, 0.6009], ["Ga", 0.4972, 0.513, 0.6037], ["Ga", 0.6833, 0.8444, 0.6008], ["Ga", 0.5078, 0.009, 0.6041], ["Ga", 0.6698, 0.3402, 0.6004], ["Ga", 0.8333, 0.668, 0.5956], ["Ga", 0.8418, 0.1728, 0.5992], ["N", 0.1667, 0.6726, 0.5853], ["N", 0.3368, 0.9954, 0.5857], ["N", 0.1744, 0.1648, 0.5905], ["N", 0.3317, 0.5041, 0.5865], ["N", 0.5121, 0.8423, 0.5872], ["N", 0.5028, 0.344, 0.5887], ["N", 0.6673, 0.6684, 0.5869], ["N", 0.8426, 0.0118, 0.5845], ["N", 0.6731, 0.1743, 0.5882], ["N", 0.8406, 0.505, 0.5858], ["N", 0.0013, 0.8372, 0.5877], ["N", 0.0076, 0.3393, 0.5864], ["Ga", 0.1662, 0.6673, 0.5444], ["Ga", 0.3342, 0.999, 0.5448], ["Ga", 0.1676, 0.1663, 0.5468], ["Ga", 0.3328, 0.4998, 0.5452], ["Ga", 0.5026, 0.8358, 0.5456], ["Ga", 0.4999, 0.3355, 0.546], ["Ga", 0.6648, 0.6665, 0.5449], ["Ga", 0.8345, 0.0014, 0.5442], ["Ga", 0.667, 0.1666, 0.5458], ["Ga", 0.8347, 0.4999, 0.5443], ["Ga", 0.0014, 0.8355, 0.545], ["Ga", 0.0013, 0.3339, 0.545], ["N", 0.0, 0.5, 0.5314], ["N", 0.1667, 0.8333, 0.5314], ["N", 0.0, 0.0, 0.5314], ["N", 0.1667, 0.3333, 0.5314], ["N", 0.3333, 0.6667, 0.5314], ["N", 0.3333, 0.1667, 0.5314], ["N", 0.5, 0.5, 0.5314], ["N", 0.6667, 0.8333, 0.5314], ["N", 0.5, 0.0, 0.5314], ["N", 0.6667, 0.3333, 0.5314], ["N", 0.8333, 0.6667, 0.5314], ["N", 0.8333, 0.1667, 0.5314], ["Ga", 0.0, 0.5, 0.4895], ["Ga", 0.1667, 0.8333, 0.4895], ["Ga", 0.0, 0.0, 0.4895], ["Ga", 0.1667, 0.3333, 0.4895], ["Ga", 0.3333, 0.6667, 0.4895], ["Ga", 0.3333, 0.1667, 0.4895], ["Ga", 0.5, 0.5, 0.4895], ["Ga", 0.6667, 0.8333, 0.4895], ["Ga", 0.5, 0.0, 0.4895], ["Ga", 0.6667, 0.3333, 0.4895], ["Ga", 0.8333, 0.6667, 0.4895], ["Ga", 0.8333, 0.1667, 0.4895], ["N", 0.1667, 0.6667, 0.4758], ["N", 0.3333, 1.0, 0.4758], ["N", 0.1667, 0.1667, 0.4758], ["N", 0.3333, 0.5, 0.4758], ["N", 0.5, 0.8333, 0.4758], ["N", 0.5, 0.3333, 0.4758], ["N", 0.6667, 0.6667, 0.4758], ["N", 0.8333, 1.0, 0.4758], ["N", 0.6667, 0.1667, 0.4758], ["N", 0.8333, 0.5, 0.4758], ["N", 0.0, 0.8333, 0.4758], ["N", 1.0, 0.3333, 0.4758], ["Ga", 0.1667, 0.6667, 0.4339], ["Ga", 0.3333, 1.0, 0.4339], ["Ga", 0.1667, 0.1667, 0.4339], ["Ga", 0.3333, 0.5, 0.4339], ["Ga", 0.5, 0.8333, 0.4339], ["Ga", 0.5, 0.3333, 0.4339], ["Ga", 0.6667, 0.6667, 0.4339], ["Ga", 0.8333, 1.0, 0.4339], ["Ga", 0.6667, 0.1667, 0.4339], ["Ga", 0.8333, 0.5, 0.4339], ["Ga", 0.0, 0.8333, 0.4339], ["Ga", 1.0, 0.3333, 0.4339], ["N", 0.0, 0.5, 0.4202], ["N", 0.1667, 0.8333, 0.4202], ["N", 0.0, 0.0, 0.4202], ["N", 0.1667, 0.3333, 0.4202], ["N", 0.3333, 0.6667, 0.4202], ["N", 0.3333, 0.1667, 0.4202], ["N", 0.5, 0.5, 0.4202], ["N", 0.6667, 0.8333, 0.4202], ["N", 0.5, 0.0, 0.4202], ["N", 0.6667, 0.3333, 0.4202], ["N", 0.8333, 0.6667, 0.4202], ["N", 0.8333, 0.1667, 0.4202], ["Ga", 0.0, 0.5, 0.3783], ["Ga", 0.1667, 0.8333, 0.3783], ["Ga", 0.0, 0.0, 0.3783], ["Ga", 0.1667, 0.3333, 0.3783], ["Ga", 0.3333, 0.6667, 0.3783], ["Ga", 0.3333, 0.1667, 0.3783], ["Ga", 0.5, 0.5, 0.3783], ["Ga", 0.6667, 0.8333, 0.3783], ["Ga", 0.5, 0.0, 0.3783], ["Ga", 0.6667, 0.3333, 0.3783], ["Ga", 0.8333, 0.6667, 0.3783], ["Ga", 0.8333, 0.1667, 0.3783], ["N", 0.1667, 0.6667, 0.3646], ["N", 0.3333, 1.0, 0.3646], ["N", 0.1667, 0.1667, 0.3646], ["N", 0.3333, 0.5, 0.3646], ["N", 0.5, 0.8333, 0.3646], ["N", 0.5, 0.3333, 0.3646], ["N", 0.6667, 0.6667, 0.3646], ["N", 0.8333, 1.0, 0.3646], ["N", 0.6667, 0.1667, 0.3646], ["N", 0.8333, 0.5, 0.3646], ["N", 0.0, 0.8333, 0.3646], ["N", 1.0, 0.3333, 0.3646], ["H", 0.3333, 1.0, 0.3428], ["H", 0.1667, 0.1667, 0.3428], ["H", 0.3333, 0.5, 0.3428], ["H", 0.5, 0.8333, 0.3428], ["H", 0.6667, 0.6667, 0.3428], ["H", 0.6667, 0.1667, 0.3428], ["H", 0.8333, 0.5, 0.3428], ["H", 0.0, 0.8333, 0.3428], ["H", 1.0, 0.3333, 0.3428], ["Ga", 0.9902, 0.4943, 0.0011], ["Ga", 0.1589, 0.8244, 0.9992], ["Ga", 0.002, 0.9965, 0.9971], ["Ga", 0.1639, 0.3349, 0.0005], ["Ga", 0.3296, 0.6646, 0.0], ["Ga", 0.3325, 0.1592, 0.9972], ["Ga", 0.4918, 0.4987, 0.0008], ["Ga", 0.6681, 0.8331, 0.0025], ["Ga", 0.5016, 0.9938, 0.0009], ["Ga", 0.6558, 0.3223, 0.0014], ["Ga", 0.8241, 0.6566, 0.0019], ["Ga", 0.8283, 0.1598, 0.0008], ["N", 0.1597, 0.6593, 0.0136], ["N", 0.3318, 0.9934, 0.0131], ["N", 0.1678, 0.1657, 0.0115], ["N", 0.3273, 0.4985, 0.0149], ["N", 0.4988, 0.8284, 0.0145], ["N", 0.4916, 0.3295, 0.013], ["N", 0.6613, 0.6634, 0.0149], ["N", 0.8379, 0.999, 0.0138], ["N", 0.6643, 0.1613, 0.0149], ["N", 0.8242, 0.4915, 0.0151], ["N", 0.9921, 0.8273, 0.0133], ["N", 0.9938, 0.3281, 0.014], ["Ga", 0.1659, 0.666, 0.0553], ["Ga", 0.3331, 0.9993, 0.0549], ["Ga", 0.1672, 0.1664, 0.0543], ["Ga", 0.3325, 0.5001, 0.0559], ["Ga", 0.4995, 0.8327, 0.0559], ["Ga", 0.498, 0.3325, 0.0551], ["Ga", 0.666, 0.6662, 0.0561], ["Ga", 0.8352, 0.0004, 0.0555], ["Ga", 0.6667, 0.166, 0.0561], ["Ga", 0.8324, 0.499, 0.0562], ["Ga", 0.9991, 0.8332, 0.0551], ["Ga", 0.9993, 0.3328, 0.0556], ["N", 0.0, 0.5, 0.0693], ["N", 0.1667, 0.8333, 0.0693], ["N", 0.0, 0.0, 0.0693], ["N", 0.1667, 0.3333, 0.0693], ["N", 0.3333, 0.6667, 0.0693], ["N", 0.3333, 0.1667, 0.0693], ["N", 0.5, 0.5, 0.0693], ["N", 0.6667, 0.8333, 0.0693], ["N", 0.5, 0.0, 0.0693], ["N", 0.6667, 0.3333, 0.0693], ["N", 0.8333, 0.6667, 0.0693], ["N", 0.8333, 0.1667, 0.0693], ["Ga", 0.0, 0.5, 0.1112], ["Ga", 0.1667, 0.8333, 0.1112], ["Ga", 0.0, 0.0, 0.1112], ["Ga", 0.1667, 0.3333, 0.1112], ["Ga", 0.3333, 0.6667, 0.1112], ["Ga", 0.3333, 0.1667, 0.1112], ["Ga", 0.5, 0.5, 0.1112], ["Ga", 0.6667, 0.8333, 0.1112], ["Ga", 0.5, 0.0, 0.1112], ["Ga", 0.6667, 0.3333, 0.1112], ["Ga", 0.8333, 0.6667, 0.1112], ["Ga", 0.8333, 0.1667, 0.1112], ["N", 0.1667, 0.6667, 0.1249], ["N", 0.3333, 1.0, 0.1249], ["N", 0.1667, 0.1667, 0.1249], ["N", 0.3333, 0.5, 0.1249], ["N", 0.5, 0.8333, 0.1249], ["N", 0.5, 0.3333, 0.1249], ["N", 0.6667, 0.6667, 0.1249], ["N", 0.8333, 1.0, 0.1249], ["N", 0.6667, 0.1667, 0.1249], ["N", 0.8333, 0.5, 0.1249], ["N", 0.0, 0.8333, 0.1249], ["N", 1.0, 0.3333, 0.1249], ["Ga", 0.1667, 0.6667, 0.1668], ["Ga", 0.3333, 1.0, 0.1668], ["Ga", 0.1667, 0.1667, 0.1668], ["Ga", 0.3333, 0.5, 0.1668], ["Ga", 0.5, 0.8333, 0.1668], ["Ga", 0.5, 0.3333, 0.1668], ["Ga", 0.6667, 0.6667, 0.1668], ["Ga", 0.8333, 1.0, 0.1668], ["Ga", 0.6667, 0.1667, 0.1668], ["Ga", 0.8333, 0.5, 0.1668], ["Ga", 0.0, 0.8333, 0.1668], ["Ga", 1.0, 0.3333, 0.1668], ["N", 0.0, 0.5, 0.1805], ["N", 0.1667, 0.8333, 0.1805], ["N", 0.0, 0.0, 0.1805], ["N", 0.1667, 0.3333, 0.1805], ["N", 0.3333, 0.6667, 0.1805], ["N", 0.3333, 0.1667, 0.1805], ["N", 0.5, 0.5, 0.1805], ["N", 0.6667, 0.8333, 0.1805], ["N", 0.5, 0.0, 0.1805], ["N", 0.6667, 0.3333, 0.1805], ["N", 0.8333, 0.6667, 0.1805], ["N", 0.8333, 0.1667, 0.1805], ["Ga", 0.0, 0.5, 0.2224], ["Ga", 0.1667, 0.8333, 0.2224], ["Ga", 0.0, 0.0, 0.2224], ["Ga", 0.1667, 0.3333, 0.2224], ["Ga", 0.3333, 0.6667, 0.2224], ["Ga", 0.3333, 0.1667, 0.2224], ["Ga", 0.5, 0.5, 0.2224], ["Ga", 0.6667, 0.8333, 0.2224], ["Ga", 0.5, 0.0, 0.2224], ["Ga", 0.6667, 0.3333, 0.2224], ["Ga", 0.8333, 0.6667, 0.2224], ["Ga", 0.8333, 0.1667, 0.2224], ["N", 0.1667, 0.6667, 0.2361], ["N", 0.3333, 1.0, 0.2361], ["N", 0.1667, 0.1667, 0.2361], ["N", 0.3333, 0.5, 0.2361], ["N", 0.5, 0.8333, 0.2361], ["N", 0.5, 0.3333, 0.2361], ["N", 0.6667, 0.6667, 0.2361], ["N", 0.8333, 1.0, 0.2361], ["N", 0.6667, 0.1667, 0.2361], ["N", 0.8333, 0.5, 0.2361], ["N", 0.0, 0.8333, 0.2361], ["N", 1.0, 0.3333, 0.2361], ["H", 0.3333, 1.0, 0.258], ["H", 0.1667, 0.1667, 0.258], ["H", 0.3333, 0.5, 0.258], ["H", 0.5, 0.8333, 0.258], ["H", 0.6667, 0.6667, 0.258], ["H", 0.6667, 0.1667, 0.258], ["H", 0.8333, 0.5, 0.258], ["H", 0.0, 0.8333, 0.258], ["H", 1.0, 0.3333, 0.258], ["O", 0.3351, 0.6767, 0.9609], ["O", 0.7535, 0.4689, 0.9111], ["Al", 0.1415, 0.0834, 0.7761], ["Al", 0.8788, 0.0191, 0.6536], ["O", 0.4369, 0.4724, 0.7806], ["Al", 0.0322, 0.6556, 0.8446], ["Al", 0.29, 0.8975, 0.8068], ["O", 0.4839, 0.369, 0.7294], ["O", 0.4549, 0.9904, 0.8284], ["Al", 0.8272, 0.2102, 0.8384], ["Al", 0.1243, 0.279, 0.7235], ["Al", 0.5464, 0.1764, 0.831], ["O", 0.6592, 0.8164, 0.8677], ["Al", 0.1637, 0.6714, 0.6562], ["O", 0.5968, 0.6347, 0.9142], ["Al", 0.397, 0.6408, 0.6577], ["Al", 0.2539, 0.1367, 0.8283], ["O", 0.6014, 0.971, 0.6383], ["O", 0.6326, 0.2924, 0.9618], ["O", 0.9404, 0.4433, 0.7758], ["O", 0.3242, 0.6349, 0.9106], ["O", 0.1681, 0.3468, 0.6416], ["O", 0.0196, 0.769, 0.8704], ["O", 0.0367, 0.507, 0.6393], ["O", 0.1023, 0.7299, 0.6866], ["O", 0.7465, 0.5832, 0.9651], ["Al", 0.7017, 0.3067, 0.8909], ["P", 0.7491, 0.4073, 0.6674], ["O", 0.4513, 0.561, 0.8685], ["O", 0.4524, 0.7016, 0.763], ["Al", 0.7475, 0.6283, 0.9025], ["Al", 0.6989, 0.9858, 0.9409], ["O", 0.312, 0.0562, 0.6829], ["O", 0.2245, 0.0113, 0.7981], ["O", 0.125, 0.1624, 0.8087], ["O", 0.3226, 0.7161, 0.635], ["O", 0.3466, 0.9426, 0.9253], ["Al", 0.0057, 0.3787, 0.8794], ["Al", 0.0597, 0.3853, 0.7846], ["O", 0.7013, 0.8424, 0.9627], ["O", 0.4363, 0.2344, 0.8156], ["O", 0.0355, 0.5095, 0.7179], ["O", 0.0342, 0.2633, 0.6886], ["O", 0.157, 0.8306, 0.6398], ["O", 0.9816, 0.294, 0.8166], ["O", 0.734, 0.6262, 0.8661], ["Al", 0.4019, 0.6049, 0.7947], ["O", 0.3062, 0.3833, 0.9159], ["O", 0.7142, 0.2458, 0.8152], ["O", 0.2427, 0.5833, 0.6784], ["O", 0.0441, 0.0044, 0.9583], ["O", 0.6019, 0.3072, 0.6808], ["Al", 0.5021, 0.1159, 0.942], ["O", 0.3029, 0.7448, 0.7299], ["O", 0.8406, 0.1518, 0.9605], ["O", 0.1799, 0.4283, 0.8651], ["O", 0.076, 0.5693, 0.8706], ["Al", 0.3305, 0.1601, 0.7191], ["Al", 0.5155, 0.7205, 0.8943], ["O", 0.1532, 0.3853, 0.9625], ["O", 0.6046, 0.5235, 0.8233], ["O", 0.2322, 0.2274, 0.6998], ["O", 0.9561, 0.1851, 0.8628], ["O", 0.8025, 0.47, 0.7299], ["O", 0.0576, 0.0579, 0.6503], ["O", 0.7061, 0.0346, 0.8478], ["Al", 0.9781, 0.3245, 0.9492], ["O", 0.6513, 0.3878, 0.7775], ["O", 0.8633, 0.5314, 0.8271], ["O", 0.5594, 0.0393, 0.686], ["O", 0.8317, 0.3311, 0.6717], ["P", 0.0504, 0.9026, 0.7314], ["Al", 0.9905, 0.3397, 0.6579], ["Al", 0.8192, 0.9969, 0.8735], ["Al", 0.2153, 0.5789, 0.7149], ["O", 0.4638, 0.1316, 0.6311], ["O", 0.5508, 0.9271, 0.7396], ["Al", 0.9471, 0.6095, 0.7101], ["P", 0.4163, 0.8104, 0.7527], ["Al", 0.7074, 0.485, 0.8462], ["O", 0.7194, 0.4229, 0.6359], ["O", 0.9857, 0.7466, 0.7362], ["O", 0.5478, 0.9991, 0.9617], ["O", 0.8494, 0.7617, 0.9254], ["Al", 0.5357, 0.8793, 0.8423], ["O", 0.3675, 0.8665, 0.777], ["O", 0.9523, 0.9498, 0.8658], ["O", 0.2241, 0.4998, 0.7971], ["O", 0.203, 0.0086, 0.8564], ["O", 0.137, 0.8108, 0.9613], ["O", 0.6027, 0.3108, 0.8601], ["O", 0.1015, 0.9663, 0.907], ["Al", 0.5991, 0.6561, 0.8463], ["O", 0.4034, 0.7741, 0.8664], ["O", 0.4789, 0.5439, 0.9631], ["Al", 0.3723, 0.4099, 0.7464], ["Al", 0.1501, 0.2238, 0.6678], ["O", 0.4846, 0.1548, 0.7303], ["Al", 0.3158, 0.3953, 0.8798], ["O", 0.9849, 0.3524, 0.9144], ["Al", 0.774, 0.4506, 0.9489], ["O", 0.5136, 0.7909, 0.6784], ["O", 0.8132, 0.8755, 0.6306], ["Al", 0.3853, 0.8081, 0.9337], ["O", 0.6146, 0.1676, 0.9125], ["Al", 0.3162, 0.5057, 0.9413], ["Al", 0.2539, 0.6171, 0.8744], ["O", 0.833, 0.004, 0.9129], ["Al", 0.1441, 0.9027, 0.6743], ["O", 0.0166, 0.2964, 0.7501], ["Al", 0.5916, 0.0843, 0.7251], ["O", 0.4809, 0.5688, 0.6396], ["O", 0.3481, 0.1198, 0.9583], ["O", 0.2292, 0.2309, 0.7522], ["O", 0.8338, 0.3237, 0.8672], ["O", 0.1645, 0.746, 0.8214], ["Al", 0.4797, 0.136, 0.6682], ["O", 0.7361, 0.2258, 0.7378], ["O", 0.2683, 0.4614, 0.7275], ["Al", 0.8014, 0.4106, 0.7969], ["O", 0.2105, 0.991, 0.7367], ["P", 0.0708, 0.9237, 0.874], ["P", 0.6072, 0.942, 0.67], ["Al", 0.6288, 0.3422, 0.7381], ["Al", 0.5217, 0.3972, 0.7974], ["Al", 0.1048, 0.2649, 0.8379], ["O", 0.9945, 0.9672, 0.7537], ["O", 0.5543, 0.8622, 0.9189], ["O", 0.8929, 0.1752, 0.6375], ["Al", 0.2067, 0.962, 0.9412], ["O", 0.2603, 0.2667, 0.8527], ["O", 0.9243, 0.446, 0.9629], ["O", 0.0277, 0.9247, 0.6994], ["O", 0.522, 0.7277, 0.8201], ["Al", 0.9012, 0.3759, 0.7394], ["Al", 0.6538, 0.6696, 0.9499], ["O", 0.8268, 0.5553, 0.6791], ["O", 0.7551, 0.9886, 0.6806], ["Al", 0.9409, 0.9404, 0.9277]]}, "definitions": "The barrier for holes is the channel's valence edge less the insulator's, and that for electrons is the insulator's conduction edge less the channel's. By our own rule, the glass's valence edge passes over one filled level for every 20 anions, which in oxides usually puts it 0.2 to 0.7 eV under the highest, and with nitrogen can put it further. Its conduction edge passes over up to as many empty levels that are spread over fewer than ten atoms.", "run_times": ["r²SCAN and HSE06 on the channel's crystal (4 atoms): 11 s on 16 vCPUs (Intel Xeon).", "melt, quench and vibrations of the glass with PET-MAD, 6 runs (125 atoms): 2,635 to 2,903 s each on 4 vCPUs (AMD EPYC).", "r²SCAN relaxation of the glass in the DFT code, 6 runs (125 atoms): 137 to 441 s each on 16 vCPUs (AMD EPYC, Intel Xeon).", "levels of the glass in the DFT code, once with HSE06 and twice with dielectric-dependent PBE0, 6 runs (125 atoms): 183 to 365 s each on 16 vCPUs (AMD EPYC, Intel Xeon).", "melt and quench of the insulator on the channel with PET-MAD, 10 runs (307 atoms): 667 to 1,964 s each on 16 vCPUs (AMD EPYC, Intel Xeon).", "r²SCAN relaxation of the stack in the DFT code, 10 runs (397 atoms): 313 to 901 s each on 16 vCPUs (AMD EPYC, Intel Xeon)."]}